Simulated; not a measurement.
{"formula": "HfNiP", "space_group": "P6_3/mmc", "property": "relaxed structure and formation energy", "method": {"name": "r²SCAN", "program": "dft", "known_error": "On compounds other than oxides and halides in our tests, it missed measured formation enthalpies by 0.06 eV per atom and volumes by 1.6% on average. Its competing phases and elements may have used any of our builds. Put on one zero, their energies agreed within 0.13 meV per atom in nine of ten, but about one magnetic run in fifty ended in another state."}, "notes": ["A learned potential took the relaxation's first steps, and DFT finished it. No distortion of lower symmetry was looked for, except any that an order of spins or orbitals brings, so the crystal may be unstable against one.", "The values with spin–orbit coupling rest on a further run, with no atom moved. All the others leave it out.", "The hull is built from a list of measured and predicted phases of these elements, in the same method. Most of those were relaxed by a learned potential and then loosely by DFT, which in a few left the potential's cell as it was.", "In our tests the cohesive energies of 22 transition metals missed by 0.4 eV per atom on average, and a compound carries its elements' errors in proportion.", "The states at the Fermi level are averaged over about 0.1 eV.", "A label such as Hf1 counts that element's sites, in the structure's order.", "The formation energy is relative to hcp Hf, ferromagnetic fcc Ni and black P (measured enthalpies usually start from red P or else from white P, which lies higher)."], "values": {"formation_energy_eV_per_atom": -1.159, "energy_above_hull_meV_per_atom": 0, "cohesive_energy_eV_per_atom": 5.96, "band_gap_eV": 0.0, "states_at_fermi_level_per_eV_per_atom": 0.5, "unenhanced_sommerfeld_coefficient_mJ_per_K2_per_mol_of_atoms": 1.19, "density_g_per_cm3": 10.35, "volume_Å3_per_atom": 14.34, "magnetic_order": "none", "formation_energy_with_spin_orbit_eV_per_atom": -1.156, "band_gap_with_spin_orbit_eV": 0.0, "states_at_fermi_level_with_spin_orbit_per_eV_per_atom": 0.5, "dimensions_of_bonding": 3, "is_polar": false, "nearest_neighbours_Å": {"Ni–P": 2.14, "Hf–Ni": 2.79, "Hf–P": 2.79}, "neighbours": {"Hf1": "6 Ni at 2.79 Å and 6 P at 2.82 Å [HfP₆ octahedron, angles 82 to 98°]", "Hf2": "6 P at 2.79 Å and 6 Ni at 2.82 Å [HfP₆ trigonal prism]", "Ni": "3 P at 2.14 Å and 6 Hf (3 at 2.79 and 3 at 2.82 Å) [NiP₃ trigonal plane]", "P": "3 Ni at 2.14 Å and 6 Hf (3 at 2.79 and 3 at 2.82 Å)"}, "shortest_distances_of_other_pairs_Å": {"Hf–Hf": 3.61, "Ni–Ni": 3.66}, "lowest_mixture_of_other_formulas": [{"formula": "Hf2NiP2", "space_group": "P6_3/mmc", "share_of_atoms": 0.625, "formation_energy_eV_per_atom": -1.292, "structure_is_by_analogy": true}, {"formula": "Hf3Ni7P4", "space_group": "C2/m", "share_of_atoms": 0.292, "formation_energy_eV_per_atom": -0.933, "structure_is_from": "Alexandria"}, {"formula": "HfNi3", "space_group": "R-3m", "share_of_atoms": 0.083, "formation_energy_eV_per_atom": -0.498, "structure_is_from": "the Materials Project"}], "energy_above_that_mixture_meV_per_atom": -38}, "structure": {"cell": {"a": 3.708, "c": 14.448}, "sites": [["Hf", "2a", 0, 0, 0], ["Hf", "2b", 0, 0, 0.25], ["Ni", "4f", "1/3", "2/3", 0.1234], ["P", "4f", "1/3", "2/3", 0.6265]], "relaxed_in": "r²SCAN", "before_relaxation": {"source": "a calculated one from the Alexandria database", "space_group": "P6_3/mmc", "cell": {"a": 3.746, "c": 14.353}, "sites": [["Hf", "2a", 0, 0, 0], ["Hf", "2b", 0, 0, 0.25], ["Ni", "4f", "1/3", "2/3", 0.1243], ["P", "4f", "1/3", "2/3", 0.6259]]}}, "notes_on_the_results": {"notes": ["Through its 6 P, each Hf shares faces with 2 Hf, edges with 6 Hf and 6 Ni, and corners with 12 Hf (Hf–P–Hf 135°) and 6 Ni. Through its 3 P, Ni shares edges with 6 Hf, and corners with 6 Hf and 6 Ni (Ni–P–Ni 120°).", "Another structure of this formula, one from Alexandria in space group P-6m2, lies 1 meV per atom below the crystal, which counts as a tie, and has nearly the same volume.", "Another structure of this formula, one from the Materials Project in space group Pnma, lies 46 meV per atom above the crystal.", "No lower state came from starting with parallel or opposed spins."]}, "run_times": {"relaxation_and_ground_state": ["The learned potential PET-OMat, first guess at the structure, which DFT may not use (12 atoms): 8 s on 4 vCPUs (Intel Xeon).", "r²SCAN single point, 9 runs (12 atoms): from 13 s (72 k-points, spin-polarised) to 29 s (676 k-points) on 4 vCPUs, summing to 3.0 min.", "r²SCAN single point, 2 runs (24 atoms, 150 k-points, spin-polarised, light settings): 24 to 27 s each on 16 vCPUs (Intel Xeon).", "r²SCAN relaxation (12 atoms, 300 k-points, 6 steps): 10 s on 16 vCPUs (Intel Xeon).", "r²SCAN single point with band energies (12 atoms, 363 k-points, bands at 124 k-points): 11 s on 16 vCPUs (Intel Xeon).", "r²SCAN single point with density of states (12 atoms, 128 k-points, 1,024-point k-mesh for the density of states): 18 s on 4 vCPUs (Intel Xeon).", "r²SCAN+SOC single point with density of states (12 atoms, 128 k-points, 1,024-point k-mesh for the density of states): 28 s on 16 vCPUs (Intel Xeon).", "Together these used 40 vCPU-minutes."]}}